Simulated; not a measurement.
{"formula": "PdAu14In", "space_group": "Amm2", "property": "Mössbauer parameters", "of": {"nucleus": "197Au"}, "method": {"name": "r²SCAN", "program": "dft", "known_error": "Those of linear gold(I) were 11 to 38% too small, and those of square-planar gold(III) up to 1.9 mm/s off, most of all where the measured one is near zero."}, "notes": ["Spin–orbit coupling is left out, which can move the gradients at and beside Au and In. In our tests it moved some heavy elements' by next to nothing, and Bi's in Bi₂Se₃ by over half."], "caution": "Some of these results are doubtful; see the notes after them.", "values": {"sites": {"Au1": {"isomer_shift_mm_per_s": null, "quadrupole_splitting_mm_per_s": 0.29, "Vzz_1e21_V_per_m2": 2.78, "asymmetry": 0.06, "Vzz_axis": "along a"}, "Au2": {"isomer_shift_mm_per_s": null, "quadrupole_splitting_mm_per_s": 0.24, "Vzz_1e21_V_per_m2": 2.12, "asymmetry": 0.66, "Vzz_axis": "along a"}, "Au3": {"isomer_shift_mm_per_s": null, "quadrupole_splitting_mm_per_s": 0.12}, "Au4": {"isomer_shift_mm_per_s": null, "quadrupole_splitting_mm_per_s": 0.59, "Vzz_1e21_V_per_m2": 5.56, "asymmetry": 0.02, "Vzz_axis": "along its bonds to Au and In"}, "Au5": {"isomer_shift_mm_per_s": null, "quadrupole_splitting_mm_per_s": 1.08, "Vzz_1e21_V_per_m2": 9.68, "asymmetry": 0.54, "Vzz_axis": "towards a neighbouring In"}, "Au6": {"isomer_shift_mm_per_s": null, "quadrupole_splitting_mm_per_s": 0.18, "Vzz_1e21_V_per_m2": 1.61, "asymmetry": 0.67, "Vzz_axis": "along a"}, "Au7": {"isomer_shift_mm_per_s": null, "quadrupole_splitting_mm_per_s": 0.57, "Vzz_1e21_V_per_m2": 5.19, "asymmetry": 0.51, "Vzz_axis": "along its bonds to Au and In"}}}, "structure": {"cell": {"a": 9.652, "b": 5.759, "c": 10.101}, "sites": [["Pd", "2a", 0, 0, 0], ["Au", "2b", 0.5, 0, 0.1668], ["Au", "2b", 0.5, 0, 0.6666], ["Au", "4c", 0.2485, 0, 0.8336], ["Au", "4c", 0.2507, 0, 0.3326], ["Au", "4d", 0, 0.2489, 0.2499], ["Au", "4e", 0.5, 0.2498, 0.4172], ["Au", "8f", 0.2485, 0.2488, 0.0824], ["In", "2a", 0, 0, 0.4999]], "relaxed_in": "r²SCAN", "starting_structure": "a calculated one from the Alexandria database"}, "ground_state": {"method": "r²SCAN", "program": "dft", "energy_above_hull_meV_per_atom": 10, "magnetic_order": "none"}, "notes_on_the_results": {"notes": ["The parameters are for atoms at rest. Velocities are for the γ ray of 77.3 keV. The splitting has the sign of eQVzz, for the ground level's tabulated quadrupole moment Q of +547 mb (Stone, IAEA, INDC(NDS)-0833, 2021). A site's number counts its element's sites in the structure's order.", "At Au1 the isomer shift comes out as −0.53 mm/s.", "At Au1, a coarser mesh of k-points changes the quadrupole splitting by 0.04 mm/s.", "At Au2 the isomer shift comes out as −0.94 mm/s.", "At Au2, a coarser mesh of k-points changes the quadrupole splitting by 0.06 mm/s.", "At Au3 the isomer shift comes out as −0.95 mm/s.", "At Au3, a coarser mesh of k-points changes the quadrupole splitting by 0.04 mm/s.", "So its gradient, in 10²¹ V/m², isn't given as a value: Vzz = +1.09 at 90° to its shortest bond (to Au) and η = 0.12.", "At Au4 the isomer shift comes out as −0.71 mm/s.", "At Au4, a coarser mesh of k-points changes the quadrupole splitting by 0.05 mm/s.", "At Au5 the isomer shift comes out as −0.08 mm/s.", "At Au5, a coarser mesh of k-points changes the quadrupole splitting by 0.06 mm/s.", "At Au6 the isomer shift comes out as −0.92 mm/s.", "At Au6, a coarser mesh of k-points changes the quadrupole splitting by 0.03 mm/s.", "At Au7 the isomer shift comes out as −0.49 mm/s.", "At Au7, a coarser mesh of k-points changes the quadrupole splitting by 0.04 mm/s.", "By Löwdin's projections in the DFT code, Au4's d orbitals hold 9.76 electrons, and dxy + dx²−y² − (dxz + dyz)/2 − dz² is +0.02, with z along the axis of Vzz; Au5's d orbitals hold 9.74 electrons, and dxy + dx²−y² − (dxz + dyz)/2 − dz² is +0.04, with z along the axis of Vzz; Au7's d orbitals hold 9.76 electrons, and dxy + dx²−y² − (dxz + dyz)/2 − dz² is +0.02, with z along the axis of Vzz. These counts move charge from anions to cations, so they compare only between sites with like neighbours, and to about 0.03 electron. A positive imbalance makes Vzz more positive, but uneven p orbitals, which aren't counted, often outweigh it.", "The isomer shift is against a source in Pt, from the density at the nucleus by a straight line that is fitted to the measured shifts of 12 sites. It misses those by nearly a fifth of their range, so the shift isn't given as a value."]}, "run_times": {"this_property": ["r²SCAN single point with electric field gradients (16 atoms, 847 k-points): 45 s on 16 vCPUs (Intel Xeon).", "r²SCAN single point with electric field gradients on a coarser k-mesh as a check (16 atoms, 320 k-points): 86 s on 4 vCPUs (Intel Xeon).", "r²SCAN single point (16 atoms, 768 k-points): 99 s on 16 vCPUs (Intel Xeon).", "Together these used 44 vCPU-minutes."]}}